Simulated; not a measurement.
{"material": "P4/mmm TiAlN₂(001) [rock salt (100)] on P6₃/mmc Zr(10-11)", "family": "joints between two conductors", "design": {"substrate": "Zr", "film": "TiAlN2", "fit": 1}, "method": "One abrupt interface between two stoichiometric slabs in vacuum, at 0 K, with the film strained to the substrate. Indices are on the axes of each space group's standard setting. Each crystal was relaxed beforehand in r²SCAN+rVV10 in VASP. The learned potential PET-MAD ranked its faces and endings, and with D3 chose the arrangement, and but for magnetic metals and some other magnets set the film's thinning and inner displacements and each slab's far face, which DFT holds as they are. r²SCAN+rVV10 in our DFT code (PAW, 480 eV, dipole correction) relaxed up to 6 Å on each side of the interface, and the same atoms of each slab alone, for up to three pairs of endings. The values are those of the pair with the highest work of separation less the cost of its two cuts, which is the potential's less what the bare slabs gain in DFT.", "check_against_measurements": {"summary": "The works were compared with published values for 30 pairs. The 6 pairs of solid elements, whose values rest on estimated surface energies, were 0.27 J/m² off (root mean square), but the 24 of a metal on a carbide, nitride or boride, mostly measured as liquid drops and then raised by 28% (the median by which the solid metals' calculated surface energies exceed their liquids' measured surface tensions), were 1.3 J/m² too high on average, and their differences hardly beat predicting none (1.15 against 1.26 J/m²). The work functions of 41 faces, nearly all of elements, were 0.31 eV off, and 0.11 eV too low on average. Works between other compounds, and the distance, are unchecked. About a fifth of the library was added after this comparison: most of its magnets, ordered alloys and semimetals, every crystal of over 24 atoms, and those with Pr, Nd or a noble gas.", "properties": {"work of separation": {"bar": "missed, with an error in a change of 1.18 J/m², against a bar of 0.45 and 1.44 for predicting no change", "least_change_taken_as_resolved": "1.45 J/m²"}, "contact potential": {"bar": "missed, with an error in a change of 0.41 eV, against a bar of 0.30 and 0.82 for predicting no change", "least_change_taken_as_resolved": "0.45 eV"}}}, "warnings": ["Under this face, TiAlN₂'s ordered cell has planes with unlike shares of Al and Ti, where a random alloy's are alike. So its bare levels and the values belong to this ordering and ending, and needn't be the alloy's.", "TiAlN₂ is a small ordered cell, which stands for a crystal whose mixed atoms are usually disordered.", "Nothing tests how far the two crystals would react in time, or whether this interface could be grown. Other faces, endings or oxygen contents can give very different values."], "substrate": {"formula": "Zr", "space_group": "P6_3/mmc", "lattice_lengths_A": [3.236, 3.236, 5.14], "face": "(10-11)", "cells_in_the_ending": 1, "outer_planes_before_relaxing": "Zr, Zr at 0.4 Å, Zr at 2.5 Å, Zr at 2.9 Å", "bare_work_function_eV": 3.87}, "film": {"formula": "TiAlN2", "space_group": "P4/mmm", "lattice_lengths_A": [2.923, 2.923, 4.207], "face": "(001)", "cells_in_the_ending": 1, "outer_planes_before_relaxing": "TiN, AlN at 2.1 Å", "on_the_relaxed_bare_face": "each element's outermost atom lies at a depth of 0.0 Å for N, 0.1 Å for Ti and 2.1 Å for Al", "note": "The lattice lengths are the unstrained crystal's, and the bare levels the strained film's.", "bare_work_function_eV": 1.66}, "fit": "9 cells of TiAlN₂(001) on 4 of Zr(10-11), with [120] along [1-210], in 75.8 Å² and 148 atoms; the film is strained by +2.1% and −3.5% in the plane and +0.8% along its normal", "values": {"work_of_separation_J_per_m2": 3.22, "shortest_distance_across_A": 2.39, "contact_potential_eV": -2.21}, "standard_errors": {}, "definitions": {"work_of_separation_J_per_m2": "The energy to part the interface into two relaxed slabs, with the film still strained.", "shortest_distance_across_A": "The shortest distance between an atom of the substrate and one of the film.", "contact_potential_eV": "The film's work function less the substrate's, on the bare faces that join."}, "search": ["the learned potential PET-MAD, with D3's dispersion, relaxed 32 placings of 2 pairs of endings, and has a work of separation of 3.08 J/m² for this one", "Zr ends, before relaxing and in one cell of its face, in Zr, Zr at 0.4 Å, Zr at 2.5 Å, Zr at 2.9 Å", "TiAlN₂ ends, before relaxing and in one cell of its face, in TiN, AlN at 2.1 Å", "TiAlN₂'s indices are on its ordered cell's axes, and its (001) is the (100) face of its parent rock salt"], "other_endings": ["in the same DFT with TiAlN₂ ending in AlN, TiN at 2.1 Å, which ranks 0.57 J/m² behind: contact potential −1.31 eV and work of separation 2.66 J/m², with a bare work function of 2.55 eV for TiAlN₂ and N–Zr nearest across (its joined cell's furthest atom, of Zr, moved 1.23 Å; less sure, for a rearranged joined cell)"], "bonding": "shortest distance across 2.39 Å (N–Zr, the film's atom first); contacts within 1.17 times their covalent radii and 0.7 Å of both atoms' shortest: N–Zr 10.6 per nm² at 2.39–2.49 Å, Ti–Zr 31.7 per nm² at 2.84–3.13 Å", "structure": {"cell_A": [[6.473, 0.0, 0.0], [-3.236, 11.709, 0.0], [0.0, 0.0, 36.0]], "symbols": "Zr Zr Zr Zr Zr Zr Zr Zr Zr Zr Zr Zr Zr Zr Zr Zr Zr Zr Zr Zr Zr Zr Zr Zr Zr Zr Zr Zr Zr Zr Zr Zr Zr Zr Zr Zr Zr Zr Zr Zr Al N Ti N Al N Ti N Al N Ti N Al N Ti N Al N Ti N Al N Ti N Al N Ti N Al N Ti N Al N Ti N Al N Ti N Al N Ti N Al N Ti N Al N Ti N Al N Ti N Al N Ti N Al N Ti N Al N Ti N Al N Ti N Al N Ti N Al N Ti N Al N Ti N Al N Ti N Al N Ti N Al N Ti N Al N Ti N Al N Ti N Al N Ti N", "substrate_atoms": 40, "positions_from_the_learned_potential_A": [[-0.01, 1.28, 6.53], [-0.01, 4.51, 6.92], [1.63, 2.52, 8.8], [1.62, 5.69, 9.29], [0.0, 3.85, 11.32], [1.62, 1.15, 11.73], [1.56, 5.26, 13.76], [0.03, 2.45, 14.39], [2.28, 1.12, 16.6], [1.59, 4.42, 16.61], [-1.62, 7.14, 6.53], [-1.63, 10.37, 6.92], [0.01, 8.38, 8.8], [-0.0, 11.54, 9.29], [-1.62, 9.71, 11.32], [-0.0, 7.0, 11.73], [-0.02, 10.99, 13.93], [-1.52, 8.23, 14.12], [-0.67, 6.17, 16.56], [0.54, 8.91, 16.6], [3.23, 1.28, 6.53], [3.23, 4.51, 6.92], [4.86, 2.52, 8.8], [4.85, 5.69, 9.29], [3.24, 3.85, 11.32], [4.85, 1.15, 11.73], [4.78, 5.11, 13.82], [3.27, 2.42, 14.06], [5.12, 0.02, 16.48], [4.38, 3.47, 16.63], [1.61, 7.14, 6.53], [1.61, 10.37, 6.92], [3.24, 8.38, 8.8], [3.23, 11.54, 9.29], [1.62, 9.71, 11.32], [3.24, 7.0, 11.73], [3.31, 11.08, 13.75], [1.71, 8.4, 14.01], [3.06, 7.21, 16.49], [-2.11, 10.07, 16.56], [4.12, 3.55, 29.39], [-0.38, 4.2, 29.47], [-0.38, 4.2, 27.3], [4.12, 3.55, 27.3], [4.12, 3.55, 25.21], [-0.38, 4.2, 25.21], [-0.38, 4.22, 23.11], [4.12, 3.55, 23.15], [4.12, 3.57, 21.02], [-0.37, 4.23, 21.07], [-0.35, 4.17, 18.95], [4.15, 3.54, 19.02], [3.04, 7.46, 29.39], [-1.46, 8.1, 29.47], [-1.46, 8.1, 27.3], [3.04, 7.45, 27.3], [3.04, 7.45, 25.21], [-1.46, 8.1, 25.21], [-1.46, 8.1, 23.1], [3.04, 7.46, 23.13], [3.04, 7.45, 20.96], [-1.46, 8.11, 21.02], [-1.46, 8.1, 18.84], [3.05, 7.44, 18.95], [-0.92, 6.16, 29.39], [1.05, 6.8, 29.47], [1.06, 6.8, 27.3], [-0.92, 6.15, 27.3], [-0.92, 6.15, 25.21], [1.06, 6.8, 25.21], [1.06, 6.81, 23.1], [-0.91, 6.16, 23.14], [-0.91, 6.17, 20.98], [1.07, 6.81, 21.03], [1.09, 6.79, 18.84], [-0.89, 6.15, 18.99], [1.6, 4.85, 29.39], [3.57, 5.5, 29.47], [3.58, 5.5, 27.3], [1.6, 4.85, 27.3], [1.6, 4.85, 25.21], [3.58, 5.5, 25.21], [3.58, 5.51, 23.11], [1.6, 4.86, 23.14], [1.62, 4.87, 21.0], [3.58, 5.51, 21.04], [3.61, 5.48, 18.84], [1.62, 4.83, 19.0], [1.96, 11.36, 29.39], [0.7, 0.3, 29.47], [0.7, 0.3, 27.3], [1.96, 11.36, 27.3], [1.96, 11.36, 25.21], [0.7, 0.3, 25.21], [0.7, 0.28, 23.11], [1.95, 11.35, 23.14], [1.94, 11.34, 21.0], [0.69, 0.27, 21.07], [0.65, 0.32, 18.93], [1.93, 11.38, 18.97], [-2.0, 10.06, 29.39], [-0.02, 10.71, 29.47], [-0.02, 10.7, 27.3], [-2.0, 10.05, 27.3], [-2.0, 10.05, 25.21], [-0.02, 10.71, 25.21], [-0.02, 10.7, 23.11], [-2.0, 10.05, 23.14], [-2.01, 10.04, 20.97], [-0.03, 10.71, 21.03], [-0.04, 10.75, 18.85], [-2.02, 10.06, 18.98], [0.52, 8.76, 29.39], [2.49, 9.4, 29.47], [2.5, 9.4, 27.3], [0.52, 8.75, 27.3], [0.52, 8.75, 25.21], [2.5, 9.4, 25.21], [2.5, 9.4, 23.1], [0.52, 8.75, 23.13], [0.53, 8.76, 20.96], [2.49, 9.4, 21.02], [2.49, 9.42, 18.82], [0.52, 8.77, 18.97], [0.16, 2.25, 29.39], [2.13, 2.9, 29.47], [2.14, 2.9, 27.3], [0.16, 2.25, 27.3], [0.16, 2.25, 25.21], [2.14, 2.9, 25.21], [2.15, 2.9, 23.12], [0.16, 2.25, 23.14], [0.16, 2.25, 21.09], [2.16, 2.91, 21.08], [2.15, 2.89, 18.98], [0.16, 2.25, 19.2], [2.68, 0.95, 29.39], [4.65, 1.6, 29.47], [4.66, 1.6, 27.3], [2.68, 0.95, 27.3], [2.68, 0.95, 25.21], [4.66, 1.6, 25.21], [4.65, 1.59, 23.11], [2.67, 0.94, 23.15], [2.67, 0.94, 21.02], [4.63, 1.59, 21.07], [4.64, 1.61, 18.95], [2.63, 0.96, 19.01]], "relaxed_positions_A": [[-0.01, 1.28, 6.53], [-0.01, 4.51, 6.92], [1.63, 2.52, 8.8], [1.62, 5.69, 9.29], [0.0, 3.85, 11.32], [1.62, 1.15, 11.73], [1.57, 5.2, 13.75], [0.01, 2.41, 14.34], [2.26, 1.17, 16.67], [1.6, 4.42, 16.68], [-1.62, 7.14, 6.53], [-1.63, 10.37, 6.92], [0.01, 8.38, 8.8], [-0.0, 11.54, 9.29], [-1.62, 9.71, 11.32], [0.0, 7.0, 11.73], [-0.03, 10.98, 13.9], [-1.56, 8.25, 14.11], [-0.67, 6.18, 16.65], [0.57, 8.94, 16.67], [3.23, 1.28, 6.53], [3.23, 4.51, 6.92], [4.86, 2.52, 8.8], [4.85, 5.69, 9.29], [3.24, 3.85, 11.32], [4.85, 1.15, 11.73], [4.79, 5.09, 13.79], [3.27, 2.41, 14.05], [5.1, 0.04, 16.57], [4.42, 3.46, 16.65], [1.61, 7.14, 6.53], [1.61, 10.37, 6.92], [3.24, 8.38, 8.8], [3.23, 11.54, 9.29], [1.62, 9.71, 11.32], [3.24, 7.0, 11.73], [3.26, 11.02, 13.73], [1.65, 8.33, 13.98], [3.05, 7.22, 16.59], [-2.11, 10.05, 16.6], [4.12, 3.56, 29.5], [-0.38, 4.21, 29.59], [-0.37, 4.21, 27.42], [4.12, 3.56, 27.41], [4.12, 3.56, 25.33], [-0.37, 4.21, 25.33], [-0.37, 4.23, 23.21], [4.13, 3.57, 23.25], [4.14, 3.58, 21.09], [-0.36, 4.25, 21.16], [-0.33, 4.17, 18.96], [4.17, 3.55, 19.08], [3.05, 7.47, 29.5], [-1.46, 8.11, 29.59], [-1.45, 8.11, 27.42], [3.04, 7.46, 27.41], [3.04, 7.46, 25.33], [-1.45, 8.11, 25.33], [-1.45, 8.11, 23.2], [3.05, 7.47, 23.24], [3.05, 7.46, 21.0], [-1.45, 8.12, 21.1], [-1.45, 8.12, 18.82], [3.05, 7.44, 19.02], [-0.91, 6.17, 29.5], [1.06, 6.81, 29.59], [1.07, 6.81, 27.42], [-0.91, 6.16, 27.41], [-0.91, 6.16, 25.33], [1.07, 6.81, 25.33], [1.08, 6.82, 23.21], [-0.91, 6.17, 23.25], [-0.9, 6.19, 21.03], [1.08, 6.82, 21.12], [1.1, 6.8, 18.84], [-0.87, 6.16, 19.06], [1.61, 4.86, 29.5], [3.58, 5.51, 29.59], [3.58, 5.51, 27.42], [1.61, 4.86, 27.41], [1.61, 4.86, 25.33], [3.58, 5.51, 25.33], [3.59, 5.52, 23.21], [1.61, 4.87, 23.25], [1.62, 4.88, 21.06], [3.59, 5.52, 21.12], [3.62, 5.48, 18.84], [1.63, 4.84, 19.07], [1.97, 11.37, 29.5], [0.7, 0.31, 29.59], [0.71, 0.31, 27.42], [1.97, 11.37, 27.41], [1.97, 11.37, 25.33], [0.71, 0.31, 25.33], [0.7, 0.29, 23.21], [1.96, 11.36, 23.25], [1.95, 11.35, 21.05], [0.7, 0.27, 21.16], [0.65, 0.33, 18.93], [1.94, 11.39, 19.03], [-1.99, 10.07, 29.5], [-0.02, 10.72, 29.59], [-0.01, 10.72, 27.42], [-1.99, 10.06, 27.41], [-1.99, 10.07, 25.33], [-0.01, 10.72, 25.33], [-0.01, 10.71, 23.21], [-1.99, 10.05, 23.25], [-2.0, 10.04, 21.02], [-0.02, 10.72, 21.12], [-0.04, 10.76, 18.83], [-2.02, 10.07, 19.04], [0.53, 8.77, 29.5], [2.5, 9.42, 29.59], [2.51, 9.41, 27.42], [0.53, 8.76, 27.41], [0.53, 8.76, 25.33], [2.51, 9.41, 25.33], [2.5, 9.41, 23.21], [0.53, 8.76, 23.24], [0.53, 8.77, 21.01], [2.5, 9.41, 21.11], [2.49, 9.43, 18.79], [0.54, 8.78, 19.05], [0.17, 2.26, 29.5], [2.14, 2.91, 29.59], [2.15, 2.91, 27.42], [0.17, 2.26, 27.41], [0.17, 2.26, 25.33], [2.15, 2.91, 25.33], [2.16, 2.92, 23.21], [0.17, 2.26, 23.23], [0.16, 2.25, 21.17], [2.17, 2.92, 21.17], [2.17, 2.91, 19.01], [0.16, 2.26, 19.3], [2.69, 0.96, 29.5], [4.66, 1.61, 29.59], [4.66, 1.61, 27.42], [2.69, 0.96, 27.41], [2.69, 0.96, 25.33], [4.66, 1.61, 25.33], [4.64, 1.6, 23.21], [2.67, 0.95, 23.25], [2.67, 0.94, 21.08], [4.63, 1.59, 21.16], [4.63, 1.61, 18.96], [2.63, 0.97, 19.08]], "largest_force_eV_per_A": 0.048}, "run_times": ["structure search with the learned potential PET-MAD and D3 (148 atoms): 316 s on 16 vCPUs (AMD EPYC).", "r²SCAN+rVV10 relaxation of a slab in our DFT code, 5 runs (40 to 148 atoms): 75 to 619 s each on 16 vCPUs (AMD EPYC, Intel Xeon).", "r²SCAN+rVV10 single point of a slab in our DFT code, 5 runs (40 to 148 atoms): 44 to 355 s each on 16 vCPUs (AMD EPYC)."]}